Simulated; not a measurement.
{"formula": "YAuOTe", "space_group": "Cmme", "property": "elastic stiffness", "method": {"name": "r²SCAN, from the stresses under strains of about 1% with the atoms relaxed, at 0 K", "program": "dft", "known_error": "In our tests of r²SCAN on semiconductors and insulators without moments, the bulk modulus was typically 6% from the measured one (167 crystals), and the shear modulus 4%, mostly too high (57)."}, "notes": ["The constants are the independent ones, in Voigt's notation, with x along a and y in the plane of a and b.", "The first three moduli are a polycrystal's, as Hill's means of Reuss's and Voigt's bounds, and they give the sound speeds and the Debye temperature. The hydrostatic bulk modulus is a single crystal's, in the limit of zero pressure. The minimum conductivity is Cahill's estimate of what vibrations alone would carry in the same solid fully disordered, at high temperature, and isn't the crystal's.", "An elastically stable crystal can still have unstable vibrations.", "The values leave out spin–orbit coupling.", "The remaining notes are on the crystal's structure and ground state.", "With spin–orbit coupling a gap in r²SCAN is usually too narrow, so it needn't be nearer the real one than the gap without."], "caution": "The crystal's structure or ground state is in some doubt; see the notes after the results.", "structure": {"cell": {"a": 5.683, "b": 5.715, "c": 10.326}, "sites": [["Y", "4g", 0, 0.25, 0.3975], ["Au", "4e", 0.25, 0.25, 0], ["O", "4b", 0.25, 0, 0.5], ["Te", "4g", 0, 0.25, 0.779]], "relaxed_in": "r²SCAN", "starting_structure": "a calculated one from the Open Quantum Materials Database"}, "values": {"bulk_modulus_GPa": 82.8, "shear_modulus_GPa": 38.5, "young_modulus_GPa": 100, "poisson_ratio": 0.3, "elastically_stable": true, "elastic_constants_GPa": {"C11": 157, "C12": 47.1, "C13": 58.3, "C22": 163, "C23": 44.2, "C33": 129, "C44": 20.7, "C55": 39.6, "C66": 43.8}, "density_g_per_cm3": 8.51, "hydrostatic_bulk_modulus_GPa": 82.5, "bulk_modulus_bounds_GPa": [82.5, 83.1], "shear_modulus_bounds_GPa": [36.3, 40.8], "universal_anisotropy_index": 0.63, "bulk_over_shear_modulus": 2.15, "young_moduli_along_x_y_z_GPa": [125, 142, 103], "linear_compressibilities_along_x_y_z_per_TPa": [3.41, 3.82, 4.89], "longitudinal_sound_speed_km_per_s": 3.97, "transverse_sound_speed_km_per_s": 2.13, "mean_sound_speed_km_per_s": 2.38, "debye_temperature_K": 257, "minimum_lattice_thermal_conductivity_W_per_m_K": 0.6}, "ground_state": {"method": "r²SCAN", "program": "dft", "energy_above_hull_meV_per_atom": 80, "magnetic_order": "none"}, "notes_on_the_results": {"notes": ["The remaining notes are on the crystal's structure and ground state.", "Without spin–orbit coupling, a narrow gap in r²SCAN of a compound of Sb, Te, Hg or Tl can be too wide as well as too narrow."]}, "run_times": {"this_property": ["r²SCAN relaxation in a fixed cell for the elastic constants, 7 runs (8 atoms, 300 k-points): from 8 s (4 steps) to 13 s (3 steps) on 16 vCPUs (AMD EPYC), summing to 81 s."]}}